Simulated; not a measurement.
{"formula": "Rb2LiZnF6", "space_group": "R-3m", "property": "relaxed structure and formation energy", "method": {"name": "r²SCAN", "program": "dft", "known_error": "On oxides and halides in our tests, it missed measured formation enthalpies by 0.07 eV per atom and volumes by 1% on average. Its competing phases and elements may have used any of our builds. Put on one zero, their energies agreed within 0.13 meV per atom in nine of ten, but about one magnetic run in fifty ended in another state."}, "notes": ["A learned potential took the relaxation's first steps, and DFT finished it. No distortion of lower symmetry was looked for, except any that an order of spins or orbitals brings, so the crystal may be unstable against one.", "The hull is built from a list of measured and predicted phases of these elements, in the same method. Most of those were relaxed by a learned potential and then loosely by DFT, which in a few left the potential's cell as it was.", "The states at the Fermi level are averaged over about 0.1 eV.", "A label such as Rb1 counts that element's sites, in the structure's order.", "The formation energy is relative to bcc Rb, bcc Li, hcp Zn and F₂ molecules.", "Our list of phases has no other structure of this formula, so none was compared.", "Without a U, r²SCAN can turn an insulating oxide or halide with moments into a metal.", "r²SCAN can give a metal moments that are too large, or that the real one lacks, and can choose the wrong order."], "caution": "Some of these results are doubtful; see the notes after them.", "values": {"formation_energy_eV_per_atom": -2.664, "energy_above_hull_meV_per_atom": 7, "cohesive_energy_eV_per_atom": 3.65, "band_gap_eV": 0.0, "states_at_fermi_level_per_eV_per_atom": 0.74, "unenhanced_sommerfeld_coefficient_mJ_per_K2_per_mol_of_atoms": 1.75, "density_g_per_cm3": 4.21, "volume_Å3_per_atom": 14.08, "magnetic_order": "ferromagnetic", "kind_of_order_is_decided_in_this_method": false, "net_moment_μB_per_formula_unit": 1.0, "dimensions_of_bonding": 3, "is_polar": false, "nearest_neighbours_Å": {"Zn–F": 1.92, "Li–F": 1.98, "Rb–F": 2.92}, "neighbours": {"Rb1 and Rb2": "12 F at 2.92 to 3.00 Å", "Li": "6 F (3 at 1.98 and 3 at 2.17 Å) [LiF₆ octahedron, angles 74 to 100°]", "Zn1": "6 F at 1.97 Å [ZnF₆ octahedron]", "Zn2": "6 F at 1.92 Å [ZnF₆ octahedron, angles 86 to 94°]", "F1 and F2": "1 Zn at 1.92 to 1.97 Å, 1 Li at 1.98 to 2.17 Å and 4 Rb at 2.92 to 3.00 Å"}, "shortest_distances_of_other_pairs_Å": {"Li–Zn": 2.73, "Rb–Li": 3.37, "Rb–Zn": 3.57}, "lowest_mixture_of_other_formulas": [{"formula": "Rb2ZnF5", "space_group": "P4/mmm", "share_of_atoms": 0.8, "formation_energy_eV_per_atom": -2.545, "structure_is_from": "Alexandria"}, {"formula": "LiF", "space_group": "Fm-3m", "share_of_atoms": 0.2, "formation_energy_eV_per_atom": -3.171, "structure_is_from": "the Materials Project"}], "energy_above_that_mixture_meV_per_atom": 7}, "structure": {"cell": {"a": 5.835, "c": 28.654}, "sites": [["Rb", "6c", 0, 0, 0.1256], ["Rb", "6c", 0, 0, 0.287], ["Li", "6c", 0, 0, 0.4047], ["Zn", "3a", 0, 0, 0], ["Zn", "3b", 0, 0, 0.5], ["F", "18h", 0.1499, 0.8501, 0.4589], ["F", "18h", 0.1607, 0.8393, 0.039]], "relaxed_in": "r²SCAN", "before_relaxation": {"source": "a guess, made by putting other elements into another crystal's structure, and relaxing or resizing it with learned potentials", "space_group": "R-3m", "cell": {"a": 5.847, "c": 28.55}, "sites": [["Rb", "6c", 0, 0, 0.1266], ["Rb", "6c", 0, 0, 0.2856], ["Li", "6c", 0, 0, 0.4044], ["Zn", "3a", 0, 0, 0], ["Zn", "3b", 0, 0, 0.5], ["F", "18h", 0.1496, 0.8504, 0.459], ["F", "18h", 0.1592, 0.8408, 0.0389]]}}, "notes_on_the_results": {"notes": ["Through its 6 F, Li shares a face with 1 Zn, and corners with 3 Zn. Through its 6 F, Zn1 shares corners with 6 Li. Through its 6 F, Zn2 shares faces with 2 Li. That count leaves out Rb.", "The relaxed crystal is itself among the listed phases, one built by analogy with a form of Rb₂LiFeF₆.", "The magnetic order is undecided, since the lowest states are too close to rank with confidence.", "The Zn ions lie on a symmetry axis and, by a rough count from the net moment, may have their d level partly filled. Uniform strains that split it led to no clearly lower state, but no run started from a Jahn–Teller distortion that alternates from ion to ion. So r²SCAN could have missed a gap that needs such a distortion, or an order of the orbitals or charges."]}, "run_times": {"relaxation_and_ground_state": ["The learned potential PET-MAD, first guess at the structure, which DFT may not use (20 atoms): 14 s on 4 vCPUs (AMD EPYC).", "r²SCAN single point, 3 runs (20 atoms): from 17 s (108 k-points, light settings) to 32 s (32 k-points, spin-polarised) on 4 vCPUs (Intel Xeon), summing to 71 s.", "r²SCAN single point, 15 runs (spin-polarised): from 6 s (20 atoms, 108 k-points, light settings) to 5.8 min (80 atoms, 64 k-points, light settings) on 16 vCPUs, summing to 13 min.", "r²SCAN relaxation (20 atoms, 196 k-points, spin-polarised, 5 steps): 14 s on 16 vCPUs (AMD EPYC).", "r²SCAN single point with band energies, 2 runs (20 atoms, 392 k-points, spin-polarised): 39 s (bands at 98 k-points) and 54 s (bands at 8 k-points) on 16 vCPUs (Intel Xeon).", "Together these used 3.9 vCPU-hours."]}}